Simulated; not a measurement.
{"formula": "LiCaBi", "space_group": "Pnma", "property": "lattice thermal conductivity", "of": {"temperature_K": 600}, "method": {"name": "the phonons' Boltzmann equation with three-phonon, four-phonon and isotope scattering, and wave-like tunnelling between branches, on forces from r²SCAN+rVV10", "program": "The DFT code, phono3py 4.13 and FourPhonon 1.3, with our own scripts for the force constants", "known_error": "In our test of r²SCAN near 300 K on 44 crystals that are bonded in three dimensions, it lay typically 13% above single crystals' measured values and 50% above polycrystals', and one in ten was off by a factor of 2."}, "notes": ["The crystal is taken as perfectly ordered, and any mixing of its elements on one kind of site, as in a solid solution, would usually lower the conductivity, and greatly if their masses differ widely.", "The conductivity is a mean over directions, for the perfect lattice as it is at 0 K, whether or not that survives to this temperature.", "The force constants were fitted to the forces in 118 randomly displaced supercells, with Born charges found by perturbation theory with r²SCAN.", "The strongest bonds set the cubic forces' share, which says little of a loosely held atom.", "The carriers' medians are weighted by the heat that each mode carries, and that of the free path needn't be the product of the other two. These medians follow whichever modes still carry the heat, so more scattering can raise them.", "Branches are counted from the lowest at each wavevector.", "The phonons' mesh has 637 wavevectors, and a listed mode's share of the heat is that of all its equivalent wavevectors together. The modes nearest Γ also stand for the longer waves that the mesh misses, so their shares, and those of the lowest frequencies, depend on the mesh. The four-phonon rates are sampled at random, so the lifetime and share of a mode that is scattered mostly that way can be far off.", "Tunnelling between branches is in the conductivity, and is left out of the shares of the heat and of the medians.", "Wavevectors q are in the reciprocal axes of the conventional cell.", "The vibrations are calculated without spin–orbit coupling, which can shift them with such heavy atoms.", "The remaining notes are on the crystal's structure and ground state.", "The ground state's two gaps alone don't show whether spin–orbit coupling has inverted the bands.", "Without spin–orbit coupling, the gap in r²SCAN+rVV10 of a compound of Pb, Bi or Po can be far wider than the real one, as it is in PbTe and Bi₂Te₃.", "With spin–orbit coupling a gap in r²SCAN+rVV10 is usually too narrow, unless the bands are inverted, so it needn't be nearer the real one than the gap without."], "structure": {"cell": {"a": 7.752, "b": 4.698, "c": 8.441}, "sites": [["Li", "4c", 0.1513, 0.25, 0.072], ["Ca", "4c", 0.0105, 0.25, 0.7026], ["Bi", "4c", 0.2679, 0.25, 0.4001]], "relaxed_in": "r²SCAN+rVV10", "starting_structure": "a calculated one from the Materials Project"}, "values": {"conductivity_W_per_m_K": 1.5, "conductivity_by_axis_W_per_m_K": {"a": 1.7, "b": 1.6, "c": 1.2}, "isotopically_pure_conductivity_W_per_m_K": 1.5, "conductivity_in_100_nm_grains_W_per_m_K": 1.2, "conductivity_by_axis_within_one_100_nm_grain_W_per_m_K": {"a": 1.2, "b": 1.3, "c": 0.99}, "frequency_below_which_heat_is_carried_in_100_nm_grains_cm-1": {"50%": 43, "90%": 76}, "percent_of_heat_by_the_lowest_three_branches_in_100_nm_grains": 68, "lattice_thermal_diffusivity_mm2_per_s": 0.95, "isochoric_heat_capacity_MJ_per_m3_K": 1.59, "heat_carriers": {"median_free_path_nm": 21, "median_speed_km_per_s": 1.8, "median_lifetime_ps": 11, "percent_of_heat_capacity_that_carries_half_the_heat": 1.1}, "frequency_below_which_heat_is_carried_cm-1": {"50%": 38, "90%": 71}, "percent_of_heat_by_frequency_cm-1": {"0 to 20": 12, "20 to 40": 42, "40 to 60": 27, "60 to 80": 12, "80 to 100": 1, "100 to 120": 0, "120 to 140": 1, "140 to 160": 2, "over 160": 3}, "percent_of_heat_by_branch": {"1": 27, "2": 20, "3": 27, "4": 4, "5": 4, "6": 3, "7 to 36": 14}, "modes_that_carry_the_most_heat": [{"branch": 3, "at": "q = (1/7, 0, 0)", "equivalent_wavevectors": 2, "frequency_cm-1": 22, "speed_km_per_s": 3.5, "lifetime_ps": 68, "percent_of_heat": 5.1}, {"branch": 3, "at": "q = (0, 1/13, 0)", "equivalent_wavevectors": 2, "frequency_cm-1": 20, "speed_km_per_s": 3.6, "lifetime_ps": 45, "percent_of_heat": 3.0}, {"branch": 2, "at": "q = (1/7, 1/13, 1/7)", "equivalent_wavevectors": 8, "frequency_cm-1": 23, "speed_km_per_s": 2.2, "lifetime_ps": 32, "percent_of_heat": 2.5}, {"branch": 1, "at": "q = (1/7, 1/13, 0)", "equivalent_wavevectors": 4, "frequency_cm-1": 18, "speed_km_per_s": 2.1, "lifetime_ps": 55, "percent_of_heat": 2.3}, {"branch": 3, "at": "q = (0, 1/13, 1/7)", "equivalent_wavevectors": 4, "frequency_cm-1": 30, "speed_km_per_s": 3.6, "lifetime_ps": 18, "percent_of_heat": 2.2}, {"branch": 3, "at": "q = (1/7, 1/13, 1/7)", "equivalent_wavevectors": 8, "frequency_cm-1": 36, "speed_km_per_s": 3.3, "lifetime_ps": 10, "percent_of_heat": 1.9}, {"branch": 3, "at": "q = (1/7, 0, 1/7)", "equivalent_wavevectors": 4, "frequency_cm-1": 27, "speed_km_per_s": 3.0, "lifetime_ps": 20, "percent_of_heat": 1.8}, {"branch": 1, "at": "q = (1/7, 0, 1/7)", "equivalent_wavevectors": 4, "frequency_cm-1": 18, "speed_km_per_s": 2.0, "lifetime_ps": 42, "percent_of_heat": 1.7}], "heat_capacity_weighted_anharmonic_linewidth_percent_of_frequency": 3.9, "that_linewidth_without_four_phonon_scattering_percent": 2.2, "cubic_forces_at_classical_thermal_displacements_percent_of_harmonic": 28, "four_phonon_percent_of_heat_carrying_phonons_scattering": 20, "tunnelling_percent_of_conductivity": 7}, "ground_state": {"method": "r²SCAN+rVV10", "program": "dft", "energy_above_hull_meV_per_atom": 0, "magnetic_order": "none"}, "notes_on_the_results": {"notes": ["The conductivity would be 26% higher without four-phonon scattering, and 1% lower in the relaxation-time approximation.", "Our own correction for the longest sound waves, which phono3py's mesh samples poorly, gives 11% of the conductivity.", "The grains' walls are taken to scatter every phonon. The conductivity in grains includes 0.10 W/(m K) of tunnelling, which was calculated again with the walls' scattering added to the modes' widths. The values by axis within one grain include tunnelling.", "Tunnelling isn't calculated again for the mean values without four-phonon scattering and with one isotope of each element, but is held at 0.10 W/(m K).", "By the fitted force constants, the lowest optical mode at Γ is 50 cm⁻¹, moving the atoms mostly along c, with 91% of its kinetic energy on Bi; and the lowest mode of the waves that double the cell, at q = (0, 0, 1/2), is 37 cm⁻¹, moving the atoms mostly along a, with 84% of its kinetic energy on Bi and 14% on Ca. Under 40 cm⁻¹ the fit can be off by tens of cm⁻¹, and can hide a weak instability. A mode can be low because its atoms are heavy, so these shares needn't show which atom is held most loosely.", "A separate calculation of its harmonic spectrum, by frozen waves, found no imaginary mode at its own wavevectors."]}, "run_times": {"this_property": ["Drawing of randomly displaced supercells: 1 s on 4 vCPUs (Intel Xeon).", "r²SCAN+rVV10 single point, 122 runs: from 8 s (48 atoms, 4 k-points) to 28 s (60 atoms, 2×2×2 k-mesh) on 16 vCPUs (AMD EPYC), summing to 30 min.", "r²SCAN DFPT permittivity and Born charges with their ground state (12 atoms, 90 k-points, 462-point k-mesh for the density and further k-points of its own for the field's response): 1.7 min on 16 vCPUs (AMD EPYC).", "phono3py and FourPhonon, phonon Boltzmann transport with three-phonon scattering and randomly sampled four-phonon processes, after a fit of force constants to given forces (12 atoms, 637 three-phonon q-points): 2.4 min on 16 vCPUs (AMD EPYC).", "Together these used 9.1 vCPU-hours."]}}